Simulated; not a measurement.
{"formula": "Ag2Ga2Te3Se", "space_group": "C2", "property": "lattice thermal conductivity", "of": {"temperature_K": 600}, "method": {"name": "the phonons' Boltzmann equation with three-phonon, four-phonon and isotope scattering, and wave-like tunnelling between branches, on forces from r²SCAN+rVV10", "program": "The DFT code, phono3py 4.13 and FourPhonon 1.3, with our own scripts for the force constants", "known_error": "In our tests near 300 K, some in PBEsol, crystals that were too anharmonic for this method or had imaginary modes came out at 0.3 to 4 times the measured value."}, "notes": ["Te and Se are ordered here on sites with like surroundings, over which a real sample may mix them at random. The conductivity is the ordered model's. Scattering by disorder is left out, so the disordered alloy's may be several times lower, above all where it mixes unlike masses.", "An element's sites are numbered in the order in which the structure lists them.", "Wavevectors q are in the reciprocal axes of the conventional cell.", "The values leave out spin–orbit coupling.", "The remaining notes are on the crystal's structure and ground state.", "r²SCAN+rVV10 puts Cu's and Ag's filled d levels too high, so such a compound's gap is typically 0.6 to 1.1 eV too narrow, and can close.", "With spin–orbit coupling a gap in r²SCAN+rVV10 is usually too narrow, so it needn't be nearer the real one than the gap without."], "caution": "Some of these results are doubtful; see the notes after them.", "values": {"conductivity_W_per_m_K": null}, "structure": {"cell": {"a": 13.197, "b": 6.291, "c": 6.198, "beta": 117.02}, "sites": [["Ag", "4c", 0.1179, 0, 0.857], ["Ga", "4c", 0.1218, 0.4778, 0.3822], ["Te", "2a", 0, 0.7118, 0], ["Te", "4c", 0.2499, 0.7345, 0.7341], ["Se", "2b", 0, 0.2663, 0.5]], "relaxed_in": "r²SCAN+rVV10", "starting_structure": "a calculated one from the Open Quantum Materials Database"}, "ground_state": {"method": "r²SCAN+rVV10", "program": "dft", "energy_above_hull_meV_per_atom": 9, "magnetic_order": "none"}, "notes_on_the_results": {"notes": ["The conductivity isn't settled, since in displacements as large as thermal motion's at 600 K the cubic forces are 31.6% of the harmonic ones, and we trust force constants of the lattice at rest only up to 30%. The fitted force constants give no imaginary phonon.", "Its phonons' widths are on average 9.9% of their frequencies, where we trust this perturbation theory only up to 8%. Without four-phonon scattering, whose calculated rates are unsure once they are so high, the mean width would be 6.3%. The solution itself came to 0.52 W/(m K), as a mean over directions. That and the figures below may be far off, and count as no values. In our tests, crystals that were too anharmonic mostly came out at 0.4 to 0.9 times their measured conductivities, but CuI at 4 times. The force constants were fitted to the forces in 178 randomly displaced supercells, with Born charges found by perturbation theory with r²SCAN.", "By direction, the solution came to 0.52 W/(m K) along a, 0.54 along b and 0.53 along c, and its principal values are 0.48, 0.54 and 0.54. The lowest lies 22° from the normal to b and c.", "The heat capacity is 1.43 MJ/(m³ K). In displacements as large as classical thermal motion's, the cubic forces are 32% of the harmonic ones. The strongest bonds set that figure, which says little of a loosely held atom. Over all the modes, most of which carry little heat, the phonons' widths are on average 9.9% of their frequencies, and would be 6.3% without four-phonon scattering. Four-phonon collisions make 37% of the scattering of those that carry the heat.", "Half of the heat is carried by phonons below 24 cm⁻¹, and nine tenths below 83, in a spectrum that reaches 241 and whose widest gap runs from 162 to 196. Half is carried by free paths of over 7.7 nm, in modes that hold 0.78% of the heat capacity. Half is carried by phonons that are faster than 1.5 km/s, and half by those that live longer than 4.0 ps. These medians follow whichever modes still carry the heat, so more scattering can raise them.", "By frequency, in steps of 10 cm⁻¹ from zero, the shares of the heat are 15, 28, 12, 11, 8, 4, 3, 5, 5 and 2%, with 5% above 100. By branch, counted from the lowest at each wavevector, the first 6 carry 26, 23, 10, 5, 10 and 3%, and the other 18 together 22%.", "These are the 8 modes with the largest shares of the heat on this mesh of 1,430 wavevectors, each with its number of equivalent wavevectors, its frequency, speed and lifetime, and their joint share: branch 2 at q = (0, 1/11, 0), ×2, 10 cm⁻¹, 1.9 km/s, 78 ps, 3.6%; branch 3 at q = (1/5, 0, 0), ×2, 18 cm⁻¹, 3.1 km/s, 25 ps, 3.0%; branch 2 at q = (0, 1/11, 1/13), ×4, 12 cm⁻¹, 2.1 km/s, 27 ps, 2.4%; branch 1 at q = (0, 0, 1/13), ×2, 7 cm⁻¹, 1.8 km/s, 64 ps, 2.3%; branch 1 at q = (1/5, 0, −1/13), ×2, 7 cm⁻¹, 1.5 km/s, 80 ps, 2.3%; branch 1 at q = (0, 1/11, 1/13), ×4, 9 cm⁻¹, 1.4 km/s, 48 ps, 1.9%; branch 2 at q = (1/5, 0, −1/13), ×2, 12 cm⁻¹, 2.1 km/s, 33 ps, 1.8%; branch 2 at q = (0, 0, 1/13), ×2, 9 cm⁻¹, 1.9 km/s, 45 ps, 1.7%. The modes nearest Γ also stand for the longer waves that the mesh misses, so their shares, and those of the lowest frequencies, depend on the mesh. The four-phonon rates are sampled at random, so the lifetime and share of a mode that is scattered mostly that way can be far off.", "It would be 58% higher without four-phonon scattering, the same with one isotope of each element, and 1% lower by relaxation times, which treat every collision as resisting the flow. Tunnelling between modes gives 27% of it, or 0.14 W/(m K), which is left out of the shares of the heat above. Our own correction for the longest sound waves, which phono3py's mesh samples poorly, gives 10% of the conductivity. In grains of 100 nm, whose walls scatter every phonon, it is 0.45 W/(m K), or 87% as much. Of the heat in those grains, tunnelling aside, half is carried below 33 cm⁻¹ and nine tenths below 87, and the lowest three branches carry 51%. With the bulk crystal's tunnelling, the conductivity within such a grain is 0.45 W/(m K) along a, 0.46 along b and 0.45 along c. Tunnelling isn't calculated again for the mean values without four-phonon scattering, with one isotope of each element and in grains, but is held at 0.14 W/(m K).", "By the fitted force constants, the lowest optical mode at Γ is 24 cm⁻¹, with 56% of its kinetic energy on Ag and 34% on Te (25% on Te2); and the lowest mode of the waves that double the cell, at the zone-boundary point q = (1, 0, 0), is 24 cm⁻¹, with 61% of its kinetic energy on Ag and 31% on Te (16% on Te1 and 16% on Te2). Under 40 cm⁻¹ the fit can be off by tens of cm⁻¹, and can hide a weak instability.", "At 600 K its phonons are strongly damped. Heat then also shifts their frequencies, which is left out, and can change the value by a third or more.", "A separate calculation of its harmonic spectrum, by frozen waves, found no imaginary mode at its own wavevectors."]}, "run_times": {"this_property": ["Drawing of randomly displaced supercells: 2 s on 4 vCPUs (AMD EPYC).", "r²SCAN+rVV10 single point, 158 runs: from 10 s (24 atoms, 12 k-points) to 39 s (40 atoms, 16 k-points) on 16 vCPUs (AMD EPYC), summing to 45 min.", "r²SCAN+rVV10 single point, 24 runs (24 atoms, 9 k-points): 25 to 43 s each on 4 vCPUs (AMD EPYC), summing to 13 min.", "r²SCAN DFPT permittivity and Born charges with their ground state (8 atoms, 180 k-points, further k-points of its own for the field's response): 3.7 min on 16 vCPUs (AMD EPYC).", "phono3py and FourPhonon, phonon Boltzmann transport with three-phonon scattering and randomly sampled four-phonon processes, after a fit of force constants to given forces (8 atoms, 1,430 three-phonon q-points): 7.7 min on 16 vCPUs (Intel Xeon).", "Together these used 16 vCPU-hours."]}}